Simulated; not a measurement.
{"formula": "Fe2Pd2Pt", "space_group": "Immm", "property": "optical response and colour of a metal", "method": {"name": "r²SCAN", "program": "dft", "known_error": "In our tests on 21 metals, its reflectance near 633 nm missed the measured one by 4 percentage points in the median, but by 19 to 28 in copper, TiN and AuAl₂, and in an earlier test by 38 in VN."}, "notes": ["The spectrum is that of independent particles, without local fields or spin–orbit coupling. The free electrons' damping isn't calculated, but taken as 0.1 eV. The transitions between bands are smeared by 0.1 eV, and their lifetimes, which would smooth peaks and dips, are left out.", "A reflectance is a flat surface's at normal incidence, and the colour is that of its mirror reflection in daylight. They and ε are means over polarisations. The film is free-standing and has that mean ε, and the sunlight is AM1.5G. The sphere is far smaller than the wavelength, and a value for a range is a mean over photon energy. The dip is the lowest clear local minimum from 390 to 750 nm, and its place is only rough.", "These are the figures of the magnetic order that is given, and can change much with that order. The plasma energy and colour can be far off if the moments are false.", "The lowest plasmon is taken as the first energy at which ε₁ rises through zero with an ε₂ under 2, or under 5 if that zero is sharp.", "The remaining notes are on the crystal's structure and ground state.", "r²SCAN puts the magnetic metals Cr, Fe and Co too low in energy beside many of their compounds, so one that has been made can seem unstable, most of all where that element is among its competing phases.", "r²SCAN can give a metal moments that are too large, or that the real one lacks, and can choose the wrong order."], "values": {"unscreened_plasma_energy_of_free_electrons_eV": 6.05, "least_unscreened_plasma_energy_over_polarisations_eV": 5.23, "polarisation_of_plasmon_and_onset": "along a", "lowest_plasmon_eV": null, "interband_onset_eV": null, "reflectance_percent": {"450 nm": 62, "550 nm": 61, "633 nm": 57, "650 nm": 57}, "permittivity_at_633_nm": {"ε1": 1.7, "ε2": 27}, "dip_in_reflectance": {"wavelength_nm": 690, "reflectance_percent": 57}, "interband_ε2": {"0.5 eV": 50, "0.75 eV": 32, "1 eV": 22, "1.25 eV": 21, "1.5 eV": 25, "2 eV": 27, "3 eV": 15, "5 eV": 5.9}, "colour_CIELAB": {"L*": 82, "a*": -2, "b*": -1, "C*": 2}, "sunlight_absorbed_by_an_opaque_piece_percent": 36, "daylight_through_a_10_nm_film_percent": 15, "width_of_hyperbolic_range_eV": 0.0, "absorption_of_a_small_sphere_in_water_um2_per_um3": {"400 to 700 nm": 12, "700 to 1350 nm": 5.4}, "mean_interband_ε2_from_800_to_2500_nm": 28}, "structure": {"cell": {"a": 2.747, "b": 3.642, "c": 14.084}, "sites": [["Fe", "4i", 0, 0, 0.3977], ["Pd", "4i", 0, 0, 0.1954], ["Pt", "2a", 0, 0, 0]], "relaxed_in": "r²SCAN", "starting_structure": "a calculated one from the Alexandria database"}, "ground_state": {"method": "r²SCAN", "program": "dft", "energy_above_hull_meV_per_atom": 13, "magnetic_order": "ferromagnetic"}, "notes_on_the_results": {"notes": ["The free electrons' plasma energy is 6.05 eV (6.9 along a, 5.9 along b and 5.2 along c). The plasmon is given for light polarised along a, where the crystal conducts best. That polarisation's ε₁ first rises through zero at 1.68 eV, but with an ε₂ of 24 that is too damped to count as a plasmon. That polarisation has no plasmon up to 24 eV.", "Up to 8 eV, the mean ε₂ of the transitions between bands has a local peak of 28 at 2.1 eV. For light polarised along a, the ε₂ of the transitions between bands is already over 1 at 0.3 eV, the lowest energy that is looked at, so no onset is given.", "At 633 nm, by axis, ε is 2.0 + 27i along a, 5.2 + 24i along b and −2.2 + 29i along c. Depending on the polarisation, it reflects 57% along a, 54% along b and 61% along c, a contrast of 7 points.", "The absorption of a small sphere of it in water has no strong, clear peak between 0.5 and 5 eV, but rises to 90 μm² per μm³ by 5 eV. The sphere's plasmon needs ε₁ near −3.5 and a small ε₂.", "From 1.20 eV to 1.68 eV, ε₁ is negative for one polarisation and positive for another, and that is the widest of several such stretches. But to count as hyperbolic it has to be larger in size than ε₂ in both, and no such range is 0.05 eV wide. Within that stretch it comes nearest at 1.34 eV, where ε is −4.1 + 23i along a, −4.6 + 23i along b and 5.7 + 28i along c."]}, "run_times": {"this_property": ["r²SCAN single point with independent-particle optics (5 atoms, 1,296 k-points, 648-point k-mesh for the optics, 98 bands, k·p interpolation between the k-points, spin-polarised): 3.6 min on 4 vCPUs (AMD EPYC)."]}}